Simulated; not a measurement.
{"formula": "Cd3BeS4", "space_group": "P-43m", "property": "point defect", "of": {"defect": "Cd vacancy"}, "method": {"name": "r²SCAN supercell at one k-point, searched from several starting structures in PBEsol, corrected for its size, and set against HSE06's band edges", "program": "VASP 6.6.1, with our DFT code for the band edges and the permittivity, and pydefect 0.10.1 for the correction", "known_error": "This sort of defect wasn't checked systematically, but donors' levels deeper than 0.1 eV were 0.4 eV from measured ones on average, and anion vacancies' 0.6 eV, and localised holes were up to 0.8 eV too deep; formation energies were 0.5 eV off for Schottky and Frenkel pairs, nearly all in halides, and a like calculation of neutral oxygen vacancies was 0.8 eV off."}, "notes": ["At a charge of 0 or above, the vacancy's holes can bond the anions around it in many ways. So further starting structures brought those anions together, or moved one towards the empty site. The most promising new structures, if any, were also relaxed in r²SCAN, and count where it finds them clearly lower. A still lower one isn't ruled out.", "The remaining notes are on the crystal's structure and ground state.", "The gap in r²SCAN is typically 20 to 30% too narrow, by our tests."], "caution": "Some of these results are doubtful; see the notes after them.", "values": {"host_band_gap_eV": 2.76, "stable_charges": [4, 2, -1, -2], "further_charges_may_be_stable": true, "transition_levels": [{"charges": "+4/+2", "above_valence_band_eV": 0.13, "below_conduction_band_eV": 2.63}, {"charges": "+2/-1", "above_valence_band_eV": null, "below_conduction_band_eV": null}, {"charges": "-1/-2", "above_valence_band_eV": 1.39, "below_conduction_band_eV": 1.37, "kind": "hole localised at the defect"}], "formation_energy_with_fermi_level_at_valence_band_top_eV": {"+4": 0.33, "+2": 0.58, "0": 2.68, "-1": 3.21, "-2": 4.6}, "formation_energy_with_fermi_level_in_mid_gap_eV": 1.84, "growth_for_these_energies": {"favours_the_defect": "most", "chemical_potentials_from_elements_at_0_K_eV": {"Cd": -1.62}, "in_equilibrium_with": ["the phases into which the crystal would decompose, in its place", "elemental S", "solid CdS from the Materials Project"]}, "opposite_growth": {"chemical_potentials_from_elements_at_0_K_eV": {"Cd": 0.0}, "in_equilibrium_with": ["the phases into which the crystal would decompose, in its place", "elemental Cd"], "adds_to_formation_energy_eV": 1.62}, "unpaired_electrons": {"+4": 0, "+2": 0, "-1": 1, "-2": 0}, "capture_of_a_carrier": {"charge_before": -1, "captures": "electron", "zero_phonon_line_eV": 1.37, "relaxation_energy_eV": 0.49, "mean_phonon_energy_meV": 33, "huang_rhys_factor": 14.7, "classical_barrier_to_nonradiative_capture_eV": 0.4, "emission_peak_if_radiative_eV": 0.88, "emission_width_at_300_K_eV": 0.4}}, "structure": {"cell": {"a": 5.616}, "sites": [["Cd", "3c", 0, 0.5, 0.5], ["Be", "1a", 0, 0, 0], ["S", "4e", 0.2216, 0.2216, 0.2216]], "relaxed_in": "r²SCAN", "starting_structure": "a calculated one from the Alexandria database"}, "ground_state": {"method": "r²SCAN", "program": "our DFT code", "energy_above_hull_meV_per_atom": 51, "magnetic_order": "none"}, "notes_on_the_results": {"notes": ["Charges from +4 to −2 were calculated, in a supercell of 48 atoms whose images lie 9.7 Å apart. There, at one mean-value k-point, away from Γ, VASP relaxed 39 defect structures with PBEsol, and then, with r²SCAN, the best at each charge that the defect held. A relaxation stops, often at its first step in the second functional, once it is predicted to gain under 4 meV more in the first or 8 meV in the second, and that gain is counted. One that runs out of steps may have up to 50 meV left. The size correction (after Kumagai and Oba) uses a static permittivity of 9.0.", "Aligned by the mean electrostatic potential, HSE06's valence-band top lies 0.42 eV below r²SCAN's, and its conduction-band bottom 0.16 eV above r²SCAN's, whose gap is 2.18 eV with the supercell's settings. Unless it is said below, a deep level stays put while those edges move, so its depth changes by that edge's shift.", "The level (+4/+2) is where those two charges cross, but the charge +3 may be stable between them, since no state was found that holds its electron, but with a calculated band mass of 0.21 free-electron masses that would be bound too tightly for a hydrogen-like model. The charge of +2 may not be stable at all, since the state at a charge of +3 may lie lower. The level (+2/−1) isn't settled, since if the localised hole comes out too deep, it comes out too near the valence band. The crossing (+2/−2) doesn't depend on that, and lies 1.00 eV above the valence-band top. At the level (−1/−2) the hole is localised on a single S (one with 1 Be and 2 Cd neighbours). Its energy is taken from the orbital that it empties, in the distorted cell with that orbital filled, since r²SCAN would spread it out, and moves with the valence-band top from r²SCAN to HSE06.", "At a charge of −2, its 4 nearest S (at first 2.54 Å away) move about 0.1 Å inwards. At a charge of +2, one S atom nearby moves 3.1 Å, into the empty site, and then has 2 S at 2.11 to 2.17 Å. At a charge of +4, one S atom nearby moves 2.1 Å, into the empty site, and then has 2 S at 1.98 to 2.13 Å, while one other S atom moves 2.0 Å towards the site, and 4 atoms have between them formed 3 S–S bonds of 1.98 to 2.13 Å. At a charge of −1 the defect has the localised hole. 67% of its orbital is on one S, with 6% on another S nearby. The first S's bond to Be, of 2.06 Å, lengthens by 0.08 Å, and its 2 bonds to Cd, of 2.48 Å, lengthen by 0.10 Å. The S moves 0.28 Å relative to those neighbours.", "At a charge of 0 it or the atoms near it can rearrange, but the best such structure that was found misses being stable by 0.35 eV where it comes nearest: its 4 nearest S (at first 2.54 Å away) move by 0.1 to 0.5 Å inwards, and two S have formed a bond of 2.13 Å.", "These energies put the crystal 51 meV per atom above its competing phases of other formulas, so it is taken as level with them, which narrows the chemical potentials' range or fixes them.", "At a charge of −1 the defect can capture an electron from the conduction-band bottom, which frees 1.37 eV. The atoms then move, by 4.0 amu^½ Å in mass-weighted distance, and give 0.49 eV to phonons, so the emission peaks at 0.88 eV. Of that relaxation, 0.14 eV is the correction for the cell's size, mostly for the ions' polarisation beyond it. The motion and its forces are only those within the cell. By the forces that set off that motion, the phonons' mean energy is 33 meV, and so the Huang–Rhys factor is 15. That makes the band 0.30 eV wide at half its height in the cold, and 0.40 eV at 300 K. The two states' parabolas cross 0.40 eV up, which is the classical barrier to capture without light. Any error in HSE06's gap passes into these energies. Stiff modes rule the phonons' mean energy, so the Huang–Rhys factor is a lower bound. In our tests in GaN, this method's emission peaks were 0.15 to 0.9 eV too low.", "These further numbers aren't settled. A state at a charge of +3 isn't counted, since this method can't put a further, loosely held hole on the same footing as the trapped first one. If it is counted, then by r²SCAN's own states, at +4, +3, +2, +1, 0, −1 and −2, without the trapped one, the metastable (+4/+3) lies 0.17 eV above the valence-band top.", "These numbers aren't settled, and are only for information. Counted from the valence-band top, the runs put the level (+2/−1) at 0.88 eV.", "With the Fermi level less than 0.46 eV below the conduction-band bottom its energy is below zero, so it would form until it had pushed the Fermi level back. No growth is in equilibrium with so unstable a crystal. Its own atoms' chemical potentials are on average 0.05 eV higher than those that are used, and one element's may be many times that, which would shift the formation energies, but not the levels.", "The size correction reaches 2.2 eV, so the energy at a charge of +4 is less sure. The level (+4/+2) lies inside r²SCAN's own valence band, and would leave the gap if it moved with that edge to HSE06's. Only the nearest neighbours are listed, so longer bonds may be left out. HSE06 often makes so wide a gap too narrow, by a few tenths of an eV or, in the widest, by over 2 eV, so levels may lie further from one edge or both than is given, and one just inside the true gap may be missed. The edges' error also passes into the formation energies of charged states, and of those with a shallow or localised carrier."]}, "run_times": {"this_property": ["Our DFT code, r²SCAN single point (8 atoms, 54 k-points): 6 s on 4 vCPUs (AMD EPYC).", "Our DFT code, HSE06 single point with band energies (8 atoms, 54 k-points, bands at 2 k-points): 23 s on 16 vCPUs (AMD EPYC).", "Our DFT code, r²SCAN single point with band energies (8 atoms, 5×5×5 k-mesh, bands at 4 k-points): 6 s on 4 vCPUs (AMD EPYC).", "Our DFT code, r²SCAN DFPT Γ-point phonons, permittivity and Born charges with their ground state (8 atoms, 5×5×5 k-mesh, further k-points of its own for the field's response): 24 s on 16 vCPUs (AMD EPYC).", "pydefect, finite-size charge corrections, 48 runs: 2 to 4 s each on 4 vCPUs, summing to 2.2 min.", "Its runs, timed or not, include those on the perfect crystal, and any on an element, but not those behind its hull of competing phases."]}}